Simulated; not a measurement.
{"formula": "Cu2CdO4", "space_group": "I4_1/a", "property": "lattice thermal conductivity", "of": {"temperature_K": 600}, "method": {"name": "the phonons' Boltzmann equation with three-phonon, four-phonon and isotope scattering, and wave-like tunnelling between branches, on forces from r²SCAN", "program": "The DFT code, phono3py 4.13 and FourPhonon 1.3, with our own scripts for the force constants", "known_error": "In our test of r²SCAN near 300 K on 44 crystals that are bonded in three dimensions, it lay typically 13% above single crystals' measured values and 50% above polycrystals', and one in ten was off by a factor of 2."}, "notes": ["The crystal is taken as perfectly ordered, and any mixing of its elements on one kind of site, as in a solid solution, would usually lower the conductivity, and greatly if their masses differ widely.", "The conductivity is a mean over directions, for the perfect lattice as it is at 0 K, whether or not that survives to this temperature.", "The force constants were fitted to the forces in 100 randomly displaced supercells, with Born charges found by perturbation theory with r²SCAN.", "The strongest bonds set the cubic forces' share, which says little of a loosely held atom.", "The carriers' medians are weighted by the heat that each mode carries, and that of the free path needn't be the product of the other two. These medians follow whichever modes still carry the heat, so more scattering can raise them.", "Branches are counted from the lowest at each wavevector.", "The phonons' mesh has 490 wavevectors, and a listed mode's share of the heat is that of all its equivalent wavevectors together. The modes nearest Γ also stand for the longer waves that the mesh misses, so their shares, and those of the lowest frequencies, depend on the mesh.", "Tunnelling between branches is in the conductivity, and is left out of the shares of the heat and of the medians.", "The grains' walls are taken to scatter every phonon. The values by axis within one grain have the bulk crystal's tunnelling.", "Wavevectors q are in the reciprocal axes of the conventional cell.", "The remaining notes are on the crystal's structure and ground state.", "The gap of an oxide of Zn, Cd, In or tetravalent Sn in r²SCAN is often half the real one."], "values": {"conductivity_W_per_m_K": 4.5, "conductivity_by_axis_W_per_m_K": {"a": 4.1, "b": 4.1, "c": 5.2}, "isotopically_pure_conductivity_W_per_m_K": 4.5, "conductivity_in_100_nm_grains_W_per_m_K": 3.5, "conductivity_by_axis_within_one_100_nm_grain_W_per_m_K": {"a": 3.1, "b": 3.1, "c": 4.1}, "frequency_below_which_heat_is_carried_in_100_nm_grains_cm-1": {"50%": 72, "90%": 240}, "percent_of_heat_by_the_lowest_three_branches_in_100_nm_grains": 73, "lattice_thermal_diffusivity_mm2_per_s": 1.2, "isochoric_heat_capacity_MJ_per_m3_K": 3.6, "heat_carriers": {"median_free_path_nm": 21, "median_speed_km_per_s": 2.9, "median_lifetime_ps": 6.6, "percent_of_heat_capacity_that_carries_half_the_heat": 0.83}, "frequency_below_which_heat_is_carried_cm-1": {"50%": 64, "90%": 197}, "percent_of_heat_by_frequency_cm-1": {"0 to 50": 37, "50 to 100": 39, "100 to 150": 10, "150 to 200": 4, "200 to 250": 3, "250 to 300": 2, "300 to 350": 1, "over 350": 5}, "percent_of_heat_by_branch": {"1": 35, "2": 23, "3": 21, "4": 2, "5": 1, "6": 2, "7 to 42": 15}, "modes_that_carry_the_most_heat": [{"branch": 2, "at": "q = (1/7, 0, 0)", "equivalent_wavevectors": 4, "frequency_cm-1": 26, "speed_km_per_s": 3.0, "lifetime_ps": 45, "percent_of_heat": 4.6}, {"branch": 3, "at": "q = (1/7, 0, 1/5)", "equivalent_wavevectors": 8, "frequency_cm-1": 65, "speed_km_per_s": 5.8, "lifetime_ps": 7.5, "percent_of_heat": 4.5}, {"branch": 3, "at": "q = (1/7, 0, 0)", "equivalent_wavevectors": 4, "frequency_cm-1": 46, "speed_km_per_s": 5.3, "lifetime_ps": 13, "percent_of_heat": 4.2}, {"branch": 1, "at": "q = (1/7, 0, 1/5)", "equivalent_wavevectors": 8, "frequency_cm-1": 29, "speed_km_per_s": 2.9, "lifetime_ps": 19, "percent_of_heat": 3.1}, {"branch": 1, "at": "q = (1/7, 1/7, 1/5)", "equivalent_wavevectors": 8, "frequency_cm-1": 37, "speed_km_per_s": 3.1, "lifetime_ps": 18, "percent_of_heat": 2.8}, {"branch": 3, "at": "q = (1/7, 1/7, 1/5)", "equivalent_wavevectors": 8, "frequency_cm-1": 77, "speed_km_per_s": 5.2, "lifetime_ps": 5.5, "percent_of_heat": 2.5}, {"branch": 1, "at": "q = (1/7, 0, 0)", "equivalent_wavevectors": 4, "frequency_cm-1": 20, "speed_km_per_s": 3.2, "lifetime_ps": 21, "percent_of_heat": 2.4}, {"branch": 2, "at": "q = (0, 0, 1/5)", "equivalent_wavevectors": 2, "frequency_cm-1": 22, "speed_km_per_s": 3.0, "lifetime_ps": 60, "percent_of_heat": 2.4}], "heat_capacity_weighted_anharmonic_linewidth_percent_of_frequency": 3.2, "cubic_forces_at_classical_thermal_displacements_percent_of_harmonic": 21, "four_phonon_percent_of_heat_carrying_phonons_scattering": 12, "tunnelling_percent_of_conductivity": 12}, "structure": {"origin_choice": 2, "cell": {"a": 5.648, "c": 9.355}, "sites": [["Cu", "8c", 0, 0, 0], ["Cd", "4b", 0, 0.25, 0.625], ["O", "16f", 0.1422, 0.0284, 0.8251]], "relaxed_in": "r²SCAN", "starting_structure": "a calculated one from the Materials Project"}, "ground_state": {"method": "r²SCAN", "program": "dft", "energy_above_hull_meV_per_atom": 0, "magnetic_order": "none"}, "notes_on_the_results": {"notes": ["The conductivity would be 13% higher without four-phonon scattering, and unchanged in the relaxation-time approximation.", "Our own correction for the longest sound waves, which phono3py's mesh samples poorly, gives 13% of the conductivity.", "Tunnelling isn't calculated again for the mean values without four-phonon scattering, with one isotope of each element and in grains, but is held at 0.52 W/(m K).", "By the fitted force constants, the lowest optical mode at Γ is 130 cm⁻¹, moving the atoms mostly along c, with 56% of its kinetic energy on Cd, 34% on Cu and 10% on O; and the lowest mode of the waves that double the cell, at q = (1/2, 0, 1/2), is 80 cm⁻¹, moving the atoms mostly perpendicular to c, with 67% of its kinetic energy on Cd, 16% on Cu and 16% on O.", "A separate calculation of its harmonic spectrum, by frozen waves, found no imaginary mode at its own wavevectors."]}, "run_times": {"this_property": ["Drawing of randomly displaced supercells: 2 s on 4 vCPUs (Intel Xeon).", "r²SCAN single point, 90 runs: from 10 s (42 atoms, 18 k-points) to 28 s (70 atoms, 12 k-points) on 16 vCPUs (AMD EPYC), summing to 27 min.", "r²SCAN single point, 14 runs: from 26 s (42 atoms, 12 k-points) to 45 s (56 atoms, 2×2×2 k-mesh) on 4 vCPUs (AMD EPYC), summing to 8.1 min.", "r²SCAN DFPT permittivity and Born charges with their ground state (14 atoms, 245 k-points, further k-points of its own for the field's response): 33 s on 16 vCPUs (AMD EPYC).", "phono3py and FourPhonon, phonon Boltzmann transport with three-phonon scattering and randomly sampled four-phonon processes, after a fit of force constants to given forces (14 atoms, 490 three-phonon q-points): 4.0 min on 16 vCPUs (Intel Xeon).", "Together these used 8.9 vCPU-hours."]}}